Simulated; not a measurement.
{"formula": "CaPbInCl5", "space_group": "C2/c", "property": "electric field gradients and quadrupole couplings", "method": {"name": "r²SCAN+rVV10", "program": "dft", "known_error": "In our tests on 74 crystals, 83 quadrupole couplings of various elements lay typically 10% from the measured ones, and within 25% four times in five, though small ones can be far off."}, "notes": ["The gradients are for atoms at rest. Vzz is the tensor's principal value of largest size. A coupling is the size of eQVzz/h, for the isotope's tabulated quadrupole moment Q (Stone, IAEA, INDC(NDS)-0833, 2021). A site's number counts its element's sites in the structure's order.", "Spin–orbit coupling is left out, which can move the gradients at and beside Pb and In. In our tests it moved some heavy elements' by next to nothing, and Bi's in Bi₂Se₃ by over half.", "We haven't compared a gradient at Pb with measurement, so the known error doesn't cover it.", "The remaining notes are on the crystal's structure and ground state.", "Without spin–orbit coupling, the gap in r²SCAN+rVV10 of a halide of Tl or Pb is typically about 10% too narrow.", "With spin–orbit coupling a gap in r²SCAN+rVV10 is usually too narrow, so it needn't be nearer the real one than the gap without."], "values": {"sites": {"Ca": {"Vzz_1e21_V_per_m2": 2.2, "asymmetry": 0.38, "isotope": "43Ca", "quadrupole_coupling_size_MHz": 2.17, "highest_NQR_line_MHz": 0.459}, "Pb": {"Vzz_1e21_V_per_m2": 7.58, "asymmetry": 0.08}, "In": {"Vzz_1e21_V_per_m2": 3.25, "asymmetry": 0.26, "isotope": "115In", "quadrupole_coupling_size_MHz": 60.6, "highest_NQR_line_MHz": 10.1}, "Cl1": {"Vzz_1e21_V_per_m2": -7.04, "asymmetry": 0.01, "Vzz_axis": "at 78° to its shortest bond (to Ca)", "isotope": "35Cl", "quadrupole_coupling_size_MHz": 13.9, "highest_NQR_line_MHz": 6.95}, "Cl2": {"Vzz_1e21_V_per_m2": 7.02, "asymmetry": 0.22, "Vzz_axis": "towards a neighbouring Pb", "isotope": "35Cl", "quadrupole_coupling_size_MHz": 13.9, "highest_NQR_line_MHz": 6.99}, "Cl3": {"Vzz_1e21_V_per_m2": 3.13, "asymmetry": 0.22, "Vzz_axis": "at 76° to its shortest bond (to Ca)", "isotope": "35Cl", "quadrupole_coupling_size_MHz": 6.18, "highest_NQR_line_MHz": 3.11}}}, "structure": {"cell": {"a": 10.081, "b": 11.288, "c": 9.817, "beta": 113.26}, "sites": [["Ca", "4c", 0.25, 0.25, 0], ["Pb", "4e", 0, 0.5119, 0.25], ["In", "4e", 0, 0.068, 0.25], ["Cl", "4e", 0, 0.7983, 0.25], ["Cl", "8f", 0.0367, 0.3424, 0.0717], ["Cl", "8f", 0.1983, 0.0283, 0.0768]], "relaxed_in": "r²SCAN+rVV10", "starting_structure": "a calculated one from the Alexandria database"}, "ground_state": {"method": "r²SCAN+rVV10", "program": "dft", "energy_above_hull_meV_per_atom": 99, "magnetic_order": "none"}, "notes_on_the_results": {"notes": ["By Löwdin's projections, Cl1's p orbital along the axis of Vzz holds 1.92 electrons, and the two across it 1.80 each on average; Cl2's p orbital along the axis of Vzz holds 1.72 electrons, and the two across it 1.89 each on average; Cl3's p orbital along the axis of Vzz holds 1.77 electrons, and the two across it 1.85 each on average. These counts move charge from anions to cations, so they compare only between sites with like neighbours, and to about 0.03 electron. In our tests an imbalance of under 0.2 electron followed the gradient poorly."]}, "run_times": {"this_property": ["r²SCAN+rVV10 single point with electric field gradients (16 atoms, 96 k-points): 20 s on 16 vCPUs (Intel Xeon).", "r²SCAN+rVV10 single point (16 atoms, 96 k-points): 26 s on 16 vCPUs (Intel Xeon).", "Together these used 12 vCPU-minutes."]}}